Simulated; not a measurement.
{"formula": "Rh2TeO6", "space_group": "P4_2/mnm", "property": "Seebeck coefficient against doping and temperature", "of": {"carriers": "holes"}, "method": {"name": "Boltzmann equation at a constant relaxation time, on HSE06's bands with spin–orbit coupling, as our own script fitted them to its levels and r²SCAN's", "program": "The DFT code and BoltzTraP2 26.3.1", "known_error": "In our tests on five undoped semimetals at 300 K, it had the wrong sign in two, and missed the measured coefficients by 8 to 79 μV/K, while it gave another, Fe₂VAl, a false gap of about 1 eV. In later tests with the DFT code on ScAs and WSi₂, whose bands overlap by over 1 eV, it had the right signs, and missed their small coefficients by up to 7 μV/K. In our tests on 16 doped crystals with gaps under 1 eV in r²SCAN, it missed 66 measured coefficients by 20 μV/K in the median, and nine in ten by under 70. Our checks add no k-points between the lines that a note describes, so a value can occasionally be off by several times what they show, above all where many bands cross near an edge, as in a supercell."}, "notes": ["Each mass is that of one parabolic band with as many holes and the same conductivity or Seebeck coefficient.", "The values without an axis are for grains of all orientations side by side.", "While one sign of carrier conducts, the coefficient depends on how the relaxation time changes with energy, and not on its length. The second set of values has scattering in proportion to the density of states, which in doped crystals missed measurements by more, nearly always falling short, and sometimes had the wrong sign.", "Doping only moves the Fermi level in the static crystal's bands, which is crude at 10²¹ per cm³. Phonon drag and polarons are left out, and whether the crystal can be so doped or so heated isn't calculated.", "The remaining notes are on the crystal's structure and ground state.", "The ground state's two gaps alone don't show whether spin–orbit coupling has inverted the bands."], "caution": "Some of these results are doubtful; see the notes after them.", "values": {"net_doping_per_cm3": [1e+18, 1e+19, 1e+20, 1e+21], "seebeck_coefficient_microvolt_per_K": {"300 K": [731, 533, 335, 142], "600 K": [792, 594, 395, 198], "900 K": [775, 629, 431, 234]}, "seebeck_coefficient_with_scattering_by_density_of_states_microvolt_per_K": {"300 K": [696, 497, 301, 120], "600 K": [773, 575, 377, 184], "900 K": [560, 614, 419, 223]}, "seebeck_coefficient_by_axis_microvolt_per_K": {"a": {"300 K": [735, 536, 339, 146], "600 K": [795, 597, 399, 202], "900 K": [773, 631, 433, 235]}, "c": {"300 K": [709, 511, 313, 116], "600 K": [764, 566, 367, 169], "900 K": [795, 614, 416, 222]}}, "conductivity_over_relaxation_time_1e18_per_ohm_m_s": {"300 K": [0.0082, 0.082, 0.81, 7.3], "600 K": [0.006, 0.06, 0.6, 5.5], "900 K": [0.005, 0.048, 0.48, 4.5]}, "conductivity_over_relaxation_time_by_axis_1e18_per_ohm_m_s": {"a": {"300 K": [0.011, 0.11, 1.1, 9.6], "600 K": [0.0081, 0.081, 0.8, 7.5], "900 K": [0.0068, 0.066, 0.65, 6.2]}, "c": {"300 K": [0.0033, 0.033, 0.32, 2.6], "600 K": [0.002, 0.019, 0.19, 1.7], "900 K": [0.0014, 0.014, 0.14, 1.3]}}, "undoped_seebeck_coefficient_microvolt_per_K": {"900 K": -697}, "undoped_seebeck_coefficient_with_scattering_by_density_of_states_microvolt_per_K": {"900 K": -872}, "undoped_seebeck_coefficient_by_axis_microvolt_per_K": {"a": {"900 K": -712}, "c": {"900 K": -336}}, "undoped_conductivity_over_relaxation_time_1e18_per_ohm_m_s": {"900 K": 0.0024}, "undoped_conductivity_over_relaxation_time_by_axis_1e18_per_ohm_m_s": {"a": {"900 K": 0.0034}, "c": {"900 K": 0.00029}}, "undoped_carriers_of_each_sign_per_cm3": {"900 K": 6.2e+16}, "fermi_level_below_the_valence_band_top_eV": {"300 K": [-0.16, -0.1, -0.04, 0.03], "600 K": [-0.38, -0.26, -0.14, -0.01], "900 K": [-0.61, -0.43, -0.25, -0.06]}, "conductivity_mass_in_electron_masses": {"300 K": [3.4, 3.4, 3.5, 3.9], "600 K": [4.7, 4.7, 4.7, 5.1], "900 K": [5.8, 5.8, 5.9, 6.2]}, "seebeck_mass_in_electron_masses": {"300 K": [6.3, 6.3, 6.3, 5.6], "600 K": [5.0, 5.0, 5.0, 4.7], "900 K": [4.5, 4.4, 4.4, 4.3]}, "highest_power_factor_over_relaxation_time_1e10_W_per_m_K2_s": {"300 K": 16, "600 K": 22, "900 K": 25}, "doping_at_that_power_factor_per_cm3": {"300 K": 6e+20, "600 K": 1e+21, "900 K": 1e+21}, "seebeck_coefficient_at_that_power_factor_microvolt_per_K": {"300 K": 180, "600 K": 198, "900 K": 234}, "gap_of_these_bands_eV": 1.5}, "structure": {"cell": {"a": 4.585, "c": 9.327}, "sites": [["Rh", "4e", 0, 0, 0.3331], ["Te", "2a", 0, 0, 0], ["O", "4f", 0.3017, 0.3017, 0], ["O", "8j", 0.3094, 0.3094, 0.3373]], "relaxed_in": "r²SCAN", "starting_structure": "a calculated one from the Materials Project"}, "ground_state": {"method": "r²SCAN", "program": "dft", "energy_above_hull_meV_per_atom": 4, "magnetic_order": "none"}, "notes_on_the_results": {"notes": ["The bands are r²SCAN's, corrected by a fit to HSE06's own levels at 36 k-points. Near the edges the fit misses a point that is left out of it by about 4 meV, on average.", "The bands have a gap of 1.50 eV, against a gap of 0.11 eV in r²SCAN with spin–orbit coupling.", "Within 0.3 eV of their top, the valence bands have maxima at a point near k = (0.19, 0.19, 0) (4 valleys), at Z (one valley, 0.17 eV lower) and at A (one valley, 0.22 eV lower). Here k is in the reciprocal axes of the conventional cell. Valleys with a barrier of under 15 meV between them count as one. Where two bands cross, the interpolation can make the crossing look like a valley.", "The sums count the calculated bands' states within 1.2 eV of the band edges, with BoltzTraP2's limit on the Fermi function's argument (fd._FD_XMAX) set to 60. For the second set, our script finds the mean squared velocity at each energy in bins of 0.005 meV, on up to eight randomly shifted k-meshes.", "BoltzTraP2 interpolated the bands from 421 k-points that symmetry leaves distinct, and misses further points near the edges by about 1 meV. The crystal's lattice planes lie up to 9.3 Å apart, so each k-point near a band edge was put on a line of 12 across the zone, at right angles to those planes. As a check, the sums were repeated with lines of half as many, and with a Fourier series that is smoother from one line to the next, each time with other random shifts. That changes the given tables of Seebeck coefficients and conductivities by 1% or less, with a coefficient's size taken as at least 86 μV/K and at most 500.", "The undoped crystal's own electrons and holes change the coefficient by 10 μV/K or more up to 10¹⁸ per cm³ at 900 K, and the second set's often at heavier doping and lower temperature too. Those values hang on the gap, and on giving electrons and holes the same relaxation time.", "The undoped values hang on the gap, and the coefficient above all on the assumption that electrons and holes have the same relaxation time. At 900 K they hold only for a perfect crystal, since a real one's defects can outnumber so few carriers. At 300 and 600 K so few carriers cross the gap that they aren't given.", "The highest power factor is sought among the dopings of 10¹⁷ to 10²¹ per cm³ that give the coefficient the carriers' own sign, and leave the Fermi level within 0.5 eV of the gap. At 600 and 900 K it is still rising at one of those limits.", "The remaining notes are on the crystal's structure and ground state.", "In r²SCAN, a gap as narrow as this crystal's is often half the real one, or less."]}, "run_times": {"this_property": ["r²SCAN+SOC single point with band energies, 10 runs (18 atoms, 100 k-points): from 13 s (bands at 6 k-points) to 91 s (bands at 63 k-points) on 16 vCPUs, summing to 6.8 min.", "Gaussian-process model of a hybrid's correction to the bands, 3 runs: 2 s each on 4 vCPUs (Intel Xeon), summing to 6 s.", "HSE06+SOC single point with band energies, 3 runs (18 atoms, 18 k-points, light settings): from 92 s (bands at 9 k-points) to 2.0 min (bands at 12 k-points) on 16 vCPUs (AMD EPYC), summing to 5.3 min.", "BoltzTraP2, band interpolation and Boltzmann transport, 3 runs (18 atoms, 10 bands): from 14 s (305 irreducible k-points) to 18 s (421 irreducible k-points) on 4 vCPUs (Intel Xeon), summing to 47 s.", "BoltzTraP2, band interpolation and search for valleys (18 atoms, 10 bands, 238 irreducible k-points): 3 s on 4 vCPUs (Intel Xeon).", "Together these used 3.3 vCPU-hours."]}}